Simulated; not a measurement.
{"formula": "BaRhAgSn2", "space_group": "I-4m2", "property": "plasma frequency and Fermi velocity", "method": {"name": "r²SCAN", "program": "The DFT code and BoltzTraP2 26.3.1", "known_error": "In our tests on 28 metals, its plasma frequencies missed the measured ones by 13% in the median and were mostly too high, most of all in the magnets Fe and FeSn, at 1.7 and 2.6 times the measured."}, "notes": ["BoltzTraP2 interpolated the bands from 387 irreducible k-points. The sums over the Fermi surface are at 300 K, without spin–orbit coupling. The plasma frequency is Drude's, unscreened. All electrons are taken to have one mean free path λ, which isn't calculated. Correlations that make electrons heavier are left out."], "values": {"plasma_frequency_eV": 4.37, "rms_fermi_velocity_1e5_m_per_s": 5.12, "resistivity_times_mean_free_path_1e-16_ohm_m2": 13.9, "lowest_plasma_frequency_eV": 4.25, "highest_plasma_frequency_eV": 4.43, "resistivity_times_mean_free_path_along_best_axis_1e-16_ohm_m2": 12.6, "resistivity_times_mean_free_path_along_worst_axis_1e-16_ohm_m2": 17.7}, "structure": {"cell": {"a": 4.774, "c": 11.256}, "sites": [["Ba", "2a", 0, 0, 0], ["Rh", "2c", 0, 0.5, 0.25], ["Ag", "2d", 0, 0.5, 0.75], ["Sn", "4e", 0, 0, 0.3623]], "relaxed_in": "r²SCAN", "starting_structure": "a calculated one from the Open Quantum Materials Database"}, "ground_state": {"method": "r²SCAN", "program": "dft", "energy_above_hull_meV_per_atom": 105, "magnetic_order": "none"}, "notes_on_the_results": {"notes": ["The plasma frequency is 4.43 eV in the ab plane and 4.25 along c, with a root mean square of 4.37. On their own k-mesh, these sums have 0.71 states per eV and atom at the Fermi level.", "The resistivity times λ is 12.6 × 10⁻¹⁶ Ω m² in the ab plane and 17.7 along c, with a harmonic mean of 13.9."]}, "run_times": {"this_property": ["r²SCAN single point with band energies, 4 runs (5 atoms, 400 k-points): from 26 s to 66 s (both of those: bands at 320 k-points) on 4 vCPUs, summing to 3.2 min.", "r²SCAN single point with band energies (5 atoms, 400 k-points, bands at 387 k-points): 8 s on 16 vCPUs (AMD EPYC).", "BoltzTraP2, band interpolation and Boltzmann transport, 3 runs (5 atoms, 4 bands): from 7 s (65 irreducible k-points) to 8 s (387 irreducible k-points) on 4 vCPUs (AMD EPYC), summing to 23 s.", "Together these used 16 vCPU-minutes."]}}